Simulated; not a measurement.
{"formula": "LuVO4", "space_group": "I4_1/amd", "property": "point defect", "of": {"defect": "Lu on V's site"}, "method": {"name": "HSE06 supercell at one k-point, with the atoms held where r²SCAN left them after a search in PBEsol, and corrected for its size", "program": "VASP 6.6.1, with our DFT code for the band gap and the permittivities, and pydefect 0.10.1 for the correction", "known_error": "This sort of defect wasn't checked systematically, but donors' levels deeper than 0.1 eV were 0.3 eV from measured ones on average, and anion vacancies' 0.5 eV; it binds localised holes less deeply than our study in r²SCAN, by up to 2 eV in the widest gaps."}, "notes": ["Charges from +4 to −2 were calculated, in a supercell of 72 atoms whose images lie 9.9 Å apart. There, at one mean-value k-point, away from Γ, VASP relaxed 24 defect structures with PBEsol, and then, with r²SCAN, the best at each charge that the defect held. A relaxation stops, often at its first step in the second functional, once it is predicted to gain under 4 meV more in the first or 8 meV in the second, and that gain is counted. One that runs out of steps may have up to 50 meV left. The size correction (after Kumagai and Oba) uses a static permittivity of 9.4 to 16.0 by axis.", "In such a compound of V, HSE06's gap may be too wide as well as too narrow, and the levels' depths err with it.", "The remaining notes are on the crystal's structure and ground state.", "In our tests on thirteen oxides of pentavalent V, the gap in r²SCAN was from 13% narrower than the measured one to 30% wider, and more often wider."], "caution": "Some of these results are doubtful; see the notes after them.", "values": {"host_band_gap_eV": 4.48, "stable_charges": null, "transition_levels": [{"charges": "+4/+3", "above_valence_band_eV": null, "below_conduction_band_eV": null}, {"charges": "+3/+2", "above_valence_band_eV": null, "below_conduction_band_eV": null}, {"charges": "+2/+1", "above_valence_band_eV": null, "below_conduction_band_eV": null}, {"charges": "+1/-2", "above_valence_band_eV": null, "below_conduction_band_eV": null}]}, "structure": {"origin_choice": 2, "cell": {"a": 7.016, "c": 6.215}, "sites": [["Lu", "4a", 0, 0.75, 0.125], ["V", "4b", 0, 0.25, 0.375], ["O", "16h", 0, 0.0631, 0.1996]], "relaxed_in": "r²SCAN", "starting_structure": "a measured one from the Crystallography Open Database"}, "ground_state": {"method": "r²SCAN", "program": "our DFT code", "energy_above_hull_meV_per_atom": 0, "magnetic_order": "none"}, "notes_on_the_results": {"notes": ["VASP then ran HSE06 on eight of the defect's structures and on the perfect cell, with the atoms held. Those are the states that were stable in r²SCAN or might become so, and the hybrid hasn't tested any other charge. The valence-band top is the perfect cell's highest level, moved by r²SCAN's step from its k-point to the true top, and the gap of 4.5 eV is HSE06's by our DFT code.", "The study in r²SCAN has these doubts. At a charge of −1 the hole settles on Lu, whose 4f levels r²SCAN puts too high, so that charge's energy and levels aren't settled. The closed shell at a charge of 0 came out unstable beside a stable open one, from whose structure it wasn't started. So a lower form or spin of it may have been missed, and its energy and levels aren't settled. That charge may be the lowest in mid-gap, so the energy there isn't settled. Whether a charge more positive than −1 is stable isn't known, since that turns on an energy that this method can't give. The hybrid ran only on its structures, so a level beside a charge of 0 and −1 isn't settled here either.", "As the Fermi level rises through the gap, the defect's charge seems to go from +4 to +3, then +2, then +1, then −2. (+4/+3) isn't settled, and came out 0.82 eV above the valence-band top and 3.65 eV below the conduction-band bottom. (+3/+2) isn't settled, and came out 1.27 eV above the valence-band top and 3.21 eV below the conduction-band bottom. (+2/+1) isn't settled, and came out 1.54 eV above the valence-band top and 2.94 eV below the conduction-band bottom. (+1/−2) isn't settled, and came out 2.10 eV above the valence-band top and 2.38 eV below the conduction-band bottom. It takes more than one electron at once (negative U), and there the charge 0 lies 0.27 eV higher and −1 lies 0.40 eV higher.", "Counting from the valence-band top, the study from r²SCAN's energies, in the same gap, has (+4/+3) at 0.54 eV; (+3/+2) at 1.17 eV; (+2/+1) at 1.42 eV; (+1/−1) unsettled at 1.80 eV; (−1/−2) at 2.34 eV. That study's energy at a charge of −1 isn't plain r²SCAN's, whose self-interaction tends to spread a carrier. The trapped hole's energy is taken from its orbital, as calculated in the same structure without that carrier. Not all of that study's levels are settled.", "At a charge of −2, it has 4 O at 2.02 Å, where V had 4 O at 1.71 Å. At a charge of +1, with one unpaired electron and 90% of the atoms' spin on two O, it has 6 O at 2.01 to 2.38 Å, where V had 4 O at 1.71 Å (of which 1 O is now 2.51 Å away), and lies 1.4 Å off the site, and one O atom has moved 1.6 Å off its site. At a charge of +2, it has 6 O at 1.97 to 2.38 Å, where V had 4 O at 1.71 Å (of which 1 O is now 2.47 Å away), and lies 1.6 Å off the site, and one O atom has moved 1.6 Å off its site. At a charge of +3, with one unpaired electron and 79% of the atoms' spin on two O, it has 5 O at 1.96 to 2.33 Å, where V had 4 O at 1.71 Å (of which 2 O are now 2.73 to 2.95 Å away), and lies 1.9 Å off the site, and one O atom has moved 1.6 Å off its site. At a charge of +4, it has 8 O at 2.21 to 2.48 Å, where V had 4 O at 1.71 Å, and lies 1.9 Å off the site, and 2 O atoms have moved 1.3 to 1.5 Å off their sites.", "At a charge of −1, HSE06 leaves a force of 1.4 eV/Å, net of any in the perfect cell, on an atom of a localised state that misses being stable by 0.40 eV, so that state might gain up to some tenths of an eV by relaxing. With self-interaction taken out, the study in r²SCAN traps a hole 2.34 eV from the valence-band top, at a charge of −1. Methods can differ by half an eV or more on such a carrier, even on one structure.", "This Lu has no valence electron left to give once the defect's charge is −2, so at +2 and +4 the further holes are on the host's atoms, some of which may have formed a new bond. Only the nearest neighbours are listed, so longer bonds may be left out."]}, "run_times": {"this_property": ["Our DFT code, r²SCAN single point (12 atoms, 4×4×4 k-mesh): 7 s on 4 vCPUs (AMD EPYC).", "Our DFT code, HSE06 single point (12 atoms, 32 k-points): 12 s on 16 vCPUs (AMD EPYC).", "Our DFT code, r²SCAN single point with band energies (12 atoms, 5×5×5 k-mesh, bands at 4 k-points): 6 s on 4 vCPUs (AMD EPYC).", "Our DFT code, r²SCAN DFPT Γ-point phonons, permittivity and Born charges with their ground state (12 atoms, 4×4×4 k-mesh, further k-points of its own for the field's response): 11 s on 16 vCPUs (AMD EPYC).", "pydefect, finite-size charge corrections, 40 runs: 2 to 6 s each on 4 vCPUs, summing to 1.8 min.", "Its runs, timed or not, include those on the perfect crystal, and the semilocal search for the defect's structures."]}}